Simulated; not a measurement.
{"formula": "Si(NH3)2F4·2NH3", "space_group": "Cmce", "property": "lattice thermal conductivity", "of": {"temperature_K": 300}, "method": {"name": "the phonons' Boltzmann equation with three-phonon, four-phonon and isotope scattering, and wave-like tunnelling between branches, on forces from r²SCAN+rVV10", "program": "The DFT code, phono3py 4.13 and FourPhonon 1.3, with our own scripts for the force constants", "known_error": "In our tests near 300 K, some in PBEsol, crystals that were too anharmonic for this method or had imaginary modes came out at 0.3 to 4 times the measured value."}, "notes": ["The crystal is taken as perfectly ordered, and any mixing of its elements on one kind of site, as in a solid solution, would usually lower the conductivity, and greatly if their masses differ widely.", "An element's sites are numbered in the order in which the structure lists them.", "Wavevectors q are in the reciprocal axes of the conventional cell.", "The remaining notes are on the crystal's structure and ground state.", "In a crystal of molecules, the gap in r²SCAN+rVV10 was typically 35 to 45% narrower than by G₀W₀ in our tests."], "caution": "Some of these results are doubtful; see the notes after them.", "structure": {"cell": {"a": 6.957, "b": 8.023, "c": 12.805}, "sites": [["Si", "4a", 0, 0, 0], ["N", "8f", 0, 0.1062, 0.3049], ["N", "8f", 0, 0.1885, 0.0876], ["H", "8f", 0, 0.1536, 0.167], ["H", "8f", 0, 0.2168, 0.3435], ["H", "16g", 0.1171, 0.0423, 0.3304], ["H", "16g", 0.1177, 0.2379, 0.5757], ["F", "16g", 0.172, 0.087, 0.9238]], "relaxed_in": "r²SCAN+rVV10", "starting_structure": "a calculated one from the Materials Project"}, "values": {"conductivity_W_per_m_K": null}, "ground_state": {"method": "r²SCAN+rVV10", "program": "dft", "energy_above_hull_meV_per_atom": 0, "magnetic_order": "none"}, "notes_on_the_results": {"notes": ["The conductivity isn't settled, since at 300 K the calculated widths of its phonons are on average 79.2% of their frequencies, counting none as over 100%, and we trust this perturbation theory only up to 8%. Without four-phonon scattering, whose calculated rates are unsure once they are so high, the mean width would be 9.4%. The fitted force constants give no imaginary phonon.", "Much of the heat would pass by tunnelling between modes, which this method overestimates in a crystal of weakly bound layers, chains or molecules. The solution itself came to 3.51 W/(m K), as a mean over directions. That and the figures below may be far off, and count as no values. In our tests, crystals that were too anharmonic mostly came out at 0.4 to 0.9 times their measured conductivities, but CuI at 4 times. The force constants were fitted to the forces in 36 randomly displaced supercells, with Born charges found by perturbation theory with r²SCAN.", "By direction, the solution came to 4.60 W/(m K) along a, 4.03 along b and 1.91 along c. The lowest isn't settled, since much of it is tunnelling between modes, which this method overestimates across weakly bound layers or chains. The middle principal value, 4.03, may be too high, since 98% of it is tunnelling between modes, which this method overestimates across weakly bound chains or molecules.", "The heat capacity is 2.26 MJ/(m³ K). In displacements as large as classical thermal motion's, the cubic forces are 16% of the harmonic ones. The strongest bonds set that figure, which says little of a loosely held atom. Over all the modes, most of which carry little heat, the phonons' widths are on average 79.2% of their frequencies, and would be 9.4% without four-phonon scattering. Four-phonon collisions make 75% of the scattering of those that carry the heat.", "Half of the heat is carried by phonons below 53 cm⁻¹, and nine tenths below 269, in a spectrum that reaches 3563 and whose widest gap runs from 1711 to 2800. Half is carried by free paths of over 0.64 nm, in modes that hold 1.1% of the heat capacity. Half is carried by phonons that are faster than 1.8 km/s, and half by those that live longer than 0.38 ps. These medians follow whichever modes still carry the heat, so more scattering can raise them.", "By frequency, in steps of 100 cm⁻¹ from zero, the shares of the heat are 82, 7, 1, 1, 1, 0, 2 and 4%, with 1% above 800. By branch, counted from the lowest at each wavevector, the first 6 carry 20, 14, 2, 7, 26 and 5%, and the other 120 together 26%.", "These are the 8 modes with the largest shares of the heat on this mesh of 90 wavevectors, each with its number of equivalent wavevectors, its frequency, speed and lifetime, and their joint share: branch 5 at q = (0, 1/3, 0), ×2, 59 cm⁻¹, 3.8 km/s, 0.75 ps, 11.6%; branch 5 at q = (1/5, 0, 0), ×2, 48 cm⁻¹, 4.8 km/s, 0.39 ps, 6.3%; branch 1 at q = (0, 1/3, 0), ×2, 19 cm⁻¹, 2.4 km/s, 0.73 ps, 4.4%; branch 5 at q = (0, 0, 1/3), ×2, 34 cm⁻¹, 3.6 km/s, 0.41 ps, 3.4%; branch 1 at q = (1/5, 1/3, 0), ×4, 26 cm⁻¹, 1.9 km/s, 0.52 ps, 3.1%; branch 4 at q = (0, 1/3, 1/3), ×4, 44 cm⁻¹, 1.9 km/s, 0.78 ps, 2.6%; branch 1 at q = (0, 1/3, 1/3), ×4, 28 cm⁻¹, 1.9 km/s, 0.38 ps, 2.3%; branch 2 at q = (0, 0, 1/3), ×2, 15 cm⁻¹, 1.7 km/s, 1.2 ps, 2.3%. The modes nearest Γ also stand for the longer waves that the mesh misses, so their shares, and those of the lowest frequencies, depend on the mesh. The four-phonon rates are sampled at random, so the lifetime and share of a mode that is scattered mostly that way can be far off.", "It would be 12% higher without four-phonon scattering, the same with one isotope of each element, and the same by relaxation times, which treat every collision as resisting the flow. Tunnelling between modes gives 98% of it, or 3.5 W/(m K), which is left out of the shares of the heat above. In grains of 100 nm, whose walls scatter every phonon, it is 3.51 W/(m K), or 100% as much. That includes 3.5 W/(m K) of tunnelling, which was calculated again with the walls' scattering added to the modes' widths. Of the heat in those grains, tunnelling aside, half is carried below 53 cm⁻¹ and nine tenths below 288, and the lowest three branches carry 36%. Tunnelling isn't calculated again for the mean values without four-phonon scattering and with one isotope of each element, but is held at 3.5 W/(m K).", "By the fitted force constants, the lowest optical mode at Γ is 32 cm⁻¹, moving the atoms mostly along a, with 48% of its kinetic energy on F, 27% on N (17% on N2) and 17% on Si; and the lowest mode of the waves that double the cell, at q = (0, 0, 1/2), is 21 cm⁻¹, moving the atoms mostly along a, with 46% of its kinetic energy on F, 30% on N (16% on N2 and 14% on N1) and 16% on Si. Under 40 cm⁻¹ the fit can be off by tens of cm⁻¹, and can hide a weak instability. A mode can be low because its atoms are heavy, so these shares needn't show which atom is held most loosely.", "At 300 K its phonons are strongly damped. Heat then also shifts their frequencies, which is left out, and can change the value by a third or more. The widths and the four-phonon share may be too high, and the conductivity too low, since the crystal has stiff bonds, with phonons up to 3563 cm⁻¹, and where such bonds swing, as in a molecular ion, this method can overstate four-phonon scattering. Hydrogen's zero-point motion is large, and its effect on the force constants is left out. In our test, r²SCAN gave LiH 1.5 times its measured conductivity, and NaH 3 times a pressed pellet's.", "In its harmonic spectrum, by frozen waves, a mode at Γ or on the zone's boundary is too soft, beside the calculation's noise, to be sure of its frequency or that it's real."]}, "run_times": {"this_property": ["Drawing of randomly displaced supercells: 3 s on 4 vCPUs (AMD EPYC).", "r²SCAN+rVV10 single point, 40 runs: from 4 s (126 atoms, 2 k-points) to 42 s (210 atoms, 2×2×2 k-mesh) on 16 vCPUs, summing to 9.8 min.", "r²SCAN DFPT permittivity and Born charges with their ground state (42 atoms, 30 k-points, further k-points of its own for the field's response): 10 s on 16 vCPUs (Intel Xeon).", "phono3py and FourPhonon, phonon Boltzmann transport with three-phonon scattering and randomly sampled four-phonon processes, after a fit of force constants to given forces (42 atoms, 90 three-phonon q-points): 8.1 min on 16 vCPUs (AMD EPYC).", "Together these used 4.8 vCPU-hours."]}}